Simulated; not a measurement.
{"material": "amorphous Sn₆₀In₄₀ oxide", "family": "amorphous oxide semiconductors", "design": {"base": "Sn", "second": "In", "second_percent": 40, "third": null, "third_percent": 0, "fourth": null, "fourth_percent": 0}, "nominal_atomic_percent": {"In": 14.29, "O": 64.29, "Sn": 21.43}, "method": "One cell of this glass, which learned potentials quenched from the melt and DFT then relaxed. One cell's values scatter about the glass's. Springs kept the hot anions from pairing. So fast a quench leaves more disorder than a real glass has, and the composition may really crystallise or unmix. VASP then calculated the cells in r²SCAN+rVV10 at one k-point, without spin. A cell counts as relaxed if no force is over 0.15 eV/Å. A learned potential proposes how the ions follow a strain or a field, and directions in which it slides are pinned. That can leave one cell's modulus a fifth too high. The moduli are Voigt's averages, an upper bound. Neighbours are counted within 1.32 times the cation's usual distance to its three nearest anions, and their means are over the cations. The mean bond length averages each kind of bond's median. The formation energy is from the elements' crystals and molecules, whose runs had their own cutoff and k-meshes, with no correction. The electrons' responses are plain r²SCAN's. The spectrum is of independent electrons on a finer mesh, with the empty bands raised by HSE06's shift. Tauc's line is fitted where α is 30,000 to 200,000 per cm, and no gap is given where it ends well below the cells' lowest transitions. The index is at 633 nm, from ε∞ in a finite field, with that spectrum's dispersion.", "check_against_measurements": {"summary": "Against measurements on dense films and bulk glasses of oxides and oxynitrides, this method's mean error, and its root-mean-square error in a change, were: density 1% low and 5% (45 cases); Young's modulus 18% low and 21% (29 cases); index 1% high and 3% (34 cases); dielectric constant κ 3% low and 37% (76 cases); Tauc gap 13% low and 23% (31 cases, and 1 with no value). Over amorphous materials of all sorts, they were 1% high and 2% for 50 bond lengths, and 1% high and 13% for 53 coordination numbers. No formation energy or thermal conductivity was compared.", "properties": {"density": {"bar": "met", "least_change_taken_as_resolved": "12%"}, "Young's modulus": {"bar": "missed, with an error in a change of 21% (23% among films), against a bar of 11% and 64% for predicting no change", "least_change_taken_as_resolved": "26%"}, "refractive index": {"bar": "missed, with an error in a change of 4.1% among films, against a bar of 3.5% and 19% for predicting no change", "least_change_taken_as_resolved": "7%"}, "dielectric constant κ": {"bar": "missed, with an error in a change of 37% (45% among films), against a bar of 15% and 90% for predicting no change", "least_change_taken_as_resolved": "57%"}, "mean bond length": {"bar": "missed, with an error in a change of 2.7% among films, against a bar of 2% and 22% for predicting no change", "least_change_taken_as_resolved": "4%"}, "mean coordination number": {"bar": "missed, with an error in a change of 13% (15% among films), against a bar of 10% and 69% for predicting no change", "least_change_taken_as_resolved": "17%"}}}, "atoms_in_the_cell": {"In": 14, "O": 63, "Sn": 21}, "density_g_per_cm3": 6.782, "youngs_modulus_gpa": 134.579, "mean_coordination": 5.714, "mean_bond_length_angstrom": 2.096, "formation_energy_ev_per_atom": -1.771, "bulk_modulus_gpa": 118.745, "shear_modulus_gpa": 51.322, "failures": [], "structure_from_the_learned_potential": {"cubic_cell_side_angstrom": 10.772, "positions_angstrom": {"In": [[7.684, 4.772, 0.64], [1.828, 0.209, 6.569], [1.833, 2.178, 10.704], [4.784, 3.207, 10.0], [7.708, 7.849, 3.233], [2.04, 0.247, 2.807], [9.809, 9.911, 5.4], [4.515, 8.965, 0.776], [10.383, 3.196, 5.947], [7.657, 4.617, 3.93], [4.544, 5.636, 6.064], [1.514, 6.921, 8.198], [7.457, 1.244, 5.0], [2.696, 5.883, 0.527]], "O": [[5.781, 8.488, 2.419], [0.905, 7.424, 6.276], [8.918, 7.927, 5.925], [3.594, 2.709, 0.901], [6.015, 5.637, 4.643], [6.484, 2.715, 3.371], [8.008, 10.437, 6.281], [9.01, 1.201, 1.575], [2.92, 2.188, 3.748], [7.198, 0.038, 3.313], [9.188, 6.312, 3.475], [9.906, 9.461, 10.295], [6.794, 2.598, 6.411], [0.212, 3.779, 4.01], [1.407, 2.26, 6.524], [0.474, 4.654, 7.463], [4.175, 3.396, 6.49], [8.901, 7.915, 1.314], [0.028, 2.815, 9.851], [1.033, 1.978, 1.931], [1.085, 10.099, 4.756], [4.907, 10.355, 10.029], [7.293, 10.3, 0.607], [4.586, 5.239, 10.616], [1.074, 0.466, 9.781], [1.544, 5.394, 9.695], [2.07, 8.764, 9.069], [3.478, 0.599, 7.746], [8.276, 1.119, 9.351], [9.495, 1.655, 4.529], [1.082, 7.509, 0.68], [9.327, 2.387, 7.478], [10.693, 10.593, 7.285], [6.368, 8.541, 4.842], [8.483, 4.167, 9.492], [3.388, 5.772, 7.799], [2.347, 4.898, 5.459], [6.448, 2.901, 0.618], [10.096, 6.731, 8.733], [0.42, 10.06, 1.811], [0.768, 7.196, 3.798], [9.215, 9.275, 3.467], [4.502, 7.869, 9.607], [2.814, 10.163, 0.948], [2.925, 2.98, 9.06], [1.383, 5.076, 2.005], [3.376, 9.625, 3.708], [5.985, 4.296, 8.55], [5.97, 6.949, 7.254], [3.023, 9.073, 6.558], [5.271, 0.725, 5.157], [8.709, 3.809, 2.298], [5.897, 1.691, 8.742], [6.793, 5.904, 2.263], [3.699, 7.221, 1.691], [3.789, 7.019, 4.579], [9.024, 4.84, 5.645], [9.711, 5.653, 0.435], [7.187, 6.529, 10.219], [5.76, 9.932, 7.569], [4.997, 0.671, 2.201], [4.016, 4.572, 2.943], [7.77, 8.821, 8.733]], "Sn": [[4.962, 6.438, 3.011], [6.97, 1.273, 1.704], [10.076, 2.469, 2.733], [5.512, 6.215, 9.095], [5.351, 9.998, 3.807], [3.93, 9.431, 8.379], [7.538, 2.936, 8.27], [4.553, 2.614, 2.673], [2.243, 8.263, 4.844], [8.874, 7.643, 10.008], [4.973, 1.642, 6.89], [9.239, 9.941, 1.531], [10.665, 6.581, 2.004], [10.417, 4.758, 9.407], [7.116, 8.599, 6.721], [2.394, 3.88, 7.341], [1.183, 9.434, 0.011], [10.198, 1.073, 8.784], [2.13, 4.129, 3.668], [6.794, 10.53, 9.349], [10.162, 6.486, 5.315]]}}, "structure_relaxed_by_dft": {"cubic_cell_side_angstrom": 10.775, "positions_angstrom": {"In": [[7.691, 4.775, 0.643], [1.824, 0.208, 6.574], [1.837, 2.182, 10.703], [4.793, 3.215, 10.002], [7.716, 7.847, 3.245], [2.035, 0.241, 2.806], [9.81, 9.921, 5.396], [4.513, 8.968, 0.779], [10.388, 3.191, 5.952], [7.655, 4.611, 3.935], [4.551, 5.648, 6.07], [1.517, 6.934, 8.203], [7.456, 1.248, 4.999], [2.701, 5.876, 0.524]], "O": [[5.787, 8.49, 2.417], [0.906, 7.42, 6.277], [8.917, 7.924, 5.919], [3.597, 2.718, 0.899], [6.012, 5.624, 4.645], [6.478, 2.72, 3.37], [8.006, 10.443, 6.279], [9.011, 1.202, 1.589], [2.914, 2.2, 3.752], [7.199, 0.035, 3.312], [9.197, 6.304, 3.484], [9.906, 9.474, 10.299], [6.798, 2.596, 6.415], [0.215, 3.782, 4.017], [1.406, 2.258, 6.541], [0.465, 4.659, 7.458], [4.175, 3.394, 6.491], [8.906, 7.917, 1.314], [0.033, 2.818, 9.844], [1.03, 1.971, 1.923], [1.087, 10.103, 4.757], [4.906, 10.357, 10.035], [7.293, 10.305, 0.602], [4.599, 5.243, 10.621], [1.076, 0.467, 9.785], [1.543, 5.395, 9.695], [2.075, 8.771, 9.078], [3.477, 0.593, 7.75], [8.279, 1.113, 9.345], [9.504, 1.644, 4.526], [1.084, 7.513, 0.672], [9.331, 2.382, 7.478], [10.692, 10.584, 7.29], [6.366, 8.542, 4.847], [8.483, 4.17, 9.492], [3.387, 5.781, 7.803], [2.35, 4.91, 5.467], [6.463, 2.897, 0.605], [10.091, 6.737, 8.732], [0.419, 10.048, 1.818], [0.778, 7.197, 3.794], [9.219, 9.275, 3.472], [4.51, 7.869, 9.606], [2.815, 10.171, 0.949], [2.934, 2.982, 9.063], [1.382, 5.08, 2.01], [3.378, 9.627, 3.709], [5.994, 4.306, 8.54], [5.975, 6.962, 7.257], [3.022, 9.064, 6.563], [5.262, 0.723, 5.158], [8.711, 3.807, 2.301], [5.9, 1.695, 8.75], [6.799, 5.909, 2.264], [3.698, 7.22, 1.689], [3.792, 7.022, 4.579], [9.014, 4.829, 5.655], [9.72, 5.643, 0.441], [7.197, 6.533, 10.22], [5.762, 9.94, 7.567], [4.994, 0.673, 2.197], [4.02, 4.58, 2.932], [7.764, 8.826, 8.74]], "Sn": [[4.966, 6.444, 3.01], [6.966, 1.273, 1.703], [10.085, 2.473, 2.737], [5.526, 6.217, 9.096], [5.353, 9.999, 3.811], [3.934, 9.432, 8.378], [7.543, 2.935, 8.269], [4.547, 2.616, 2.673], [2.243, 8.262, 4.842], [8.877, 7.659, 10.007], [4.972, 1.64, 6.896], [9.241, 9.946, 1.541], [10.671, 6.588, 2.004], [10.416, 4.763, 9.408], [7.122, 8.605, 6.725], [2.395, 3.888, 7.348], [1.18, 9.44, 0.011], [10.203, 1.069, 8.786], [2.135, 4.147, 3.676], [6.789, 10.536, 9.353], [10.167, 6.475, 5.327]]}}, "run_times": ["melt and quench on the learned potential PET-MAD-S 1.6, 6 runs (98 atoms): 6,487 to 17,999 s each on 4 vCPUs (AMD EPYC).", "r²SCAN+rVV10 relaxation in VASP, 6 runs (98 atoms): 391 to 2,190 s each on 16 vCPUs (AMD EPYC, Intel Xeon).", "r²SCAN response to a field in VASP, 4 runs (98 atoms): 2,115 to 4,206 s each on 16 vCPUs (AMD EPYC).", "r²SCAN+rVV10 force constants in VASP, 4 runs (98 atoms): 833 to 1,812 s each on 16 vCPUs (AMD EPYC, Intel Xeon).", "r²SCAN+rVV10 elastic constants in VASP, 6 runs (98 atoms): 1,360 to 2,869 s each on 16 vCPUs (AMD EPYC, Intel Xeon).", "HSE06 levels in VASP, 4 runs (98 atoms): 225 to 320 s each on 16 vCPUs (AMD EPYC, Intel Xeon).", "r²SCAN optical spectrum in VASP, 4 runs (98 atoms): 1,188 to 1,958 s each on 16 vCPUs (AMD EPYC, Intel Xeon)."]}